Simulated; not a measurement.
{"formula": "TiNb", "space_group": "P2_1/m", "property": "magnetic ground state among collinear orders", "method": {"name": "r²SCAN", "program": "dft", "known_error": "On metals with no moment on V to Ni or in an f shell in our tests, it told rightly whether a magnet has a net moment or is an antiferromagnet in 4 of 7, gave moments to 7 of 18 that have no magnetic order, and made weak magnets' moments several times too large. Its competing phases and elements may have used any of our builds. Put on one zero, their energies agreed within 0.13 meV per atom in nine of ten, but about one magnetic run in fifty ended in another state."}, "notes": ["The moments are spins alone, and a site's is that within a sphere whose radius is about 0.4 of its atom's shortest bond.", "A label such as Ti1 counts that element's sites, in the structure's order.", "The polarisation is averaged over about 0.1 eV."], "caution": "Some of these results are doubtful; see the notes after them.", "structure": {"cell": {"a": 5.717, "b": 4.608, "c": 8.419, "beta": 107.58}, "sites": [["Ti", "2e", 0.0207, 0.25, 0.0857], ["Ti", "2e", 0.1313, 0.25, 0.757], ["Ti", "2e", 0.5228, 0.25, 0.0898], ["Nb", "2e", 0.2865, 0.25, 0.4171], ["Nb", "2e", 0.627, 0.25, 0.7556], ["Nb", "2e", 0.7903, 0.25, 0.4219]], "relaxed_in": "r²SCAN", "starting_structure": "a calculated one from the Open Quantum Materials Database"}, "values": {"magnetic_order": "ferrimagnetic", "kind_of_order_is_decided_in_this_method": false, "net_moment_μB_per_formula_unit": 0.03, "magnetisation_T": 0.011, "site_moments_μB": {"Ti1": -0.26, "Ti2": 0.41, "Ti3": -0.29, "Nb1": -0.06, "Nb2": 0.23}, "spin_polarisation_at_fermi_level_percent": 1, "list_of_orders": [{"order": "the ground state's order (spins opposed in none of the Ti1–Ti1 pairs at 2.69 Å, all of the Nb2–Ti3 pairs at 2.90 Å and none of the Nb2–Nb2 pairs at 4.71 Å)", "energy_meV_per_magnetic_atom": 0}, {"order": "spins opposed in none of the Ti1–Ti1 pairs at 2.69 Å, all of the Nb2–Ti3 pairs at 2.90 Å and all of the Nb2–Nb2 pairs at 4.71 Å (0.1 μB on Nb)", "energy_meV_per_magnetic_atom": 1.4}, {"order": "no moments", "energy_meV_per_magnetic_atom": 2.5}, {"order": "spins opposed in all of the Ti1–Ti1 pairs at 2.69 Å (0.2 μB on only 2/3 of the Ti and no moment on Nb)", "energy_meV_per_magnetic_atom": 2.5}]}, "ground_state": {"method": "r²SCAN", "program": "dft", "energy_above_hull_meV_per_atom": 39}, "notes_on_the_results": {"notes": ["Another order lies about as low in the rougher runs, and the net moment is small, so the kind of order isn't decided.", "By their coarse meshes of k-points, the list's energies can be several meV off.", "Spins are parallel out to 2.88 Å, and opposed in all of the Nb2–Ti3 pairs at 2.90 Å and in all of the Ti1–Ti2 pairs at 2.92 Å. DFT often gives a metal weak moments that the real one lacks, so this one's may not be real.", "This is the lowest state found from 51 collinear starts. The list's distances and energies, per magnetic atom, are from rougher runs with fewer k-points, on the structure relaxed from parallel spins. Some spins of a parallel start turned over by themselves, so there is no relaxed parallel state to compare with. The atoms that count as magnetic here are all of the Ti and 1/3 of the Nb."]}}